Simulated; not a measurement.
{"material": "amorphous Si₅₀B₄₁Zr₉ oxide", "nominal_atomic_percent": {"B": 14.67, "O": 64.22, "Si": 17.89, "Zr": 3.22}, "how_its_cells_were_made": "The learned potential PET-MAD-S 1.6 cooled 6 melts of about 100 atoms (starting temperature 4200 to 4500 K) at 110 to 120 K/ps, with its pressure corrected to DFT's, to 45% of their starting temperature, and then to 300 K in a few ps. VASP, in r²SCAN+rVV10 without spin, then relaxed each glass's atoms and volume at 0 K. Springs kept the hot anions from pairing. So fast a quench leaves more disorder than a real glass has, and the composition may really crystallise or unmix.", "caution": "Some of these results are doubtful; see the notes after them.", "cells": 6, "density": {"method": "The volume that VASP's r²SCAN+rVV10 gave after the learned potential's quench.", "known_error": "It was 4% from the measured density (root mean square) in 45 oxide glasses and dense films.", "g_per_cm3": 2.34}, "thermal_conductivity": {"method": "Calculated by the harmonic theory of Allen and Feldman, in r²SCAN+rVV10 without spin, by our plane-wave PAW DFT code. That relaxed each cell's atoms again at its volume, to 0.003 eV/Å, and found its force constants by perturbation theory, at 500 eV and Γ. They were interpolated to 4×4×4 wavevectors, with the long-ranged forces of the Born charges. A mode's diffusivity sums its couplings to the others by the heat flux, and we gave that sum's delta function a Gaussian's standard deviation of 1.6 to 1.7 meV, which is four spacings of the lower half of the modes. The modes have Bose–Einstein statistics, and the structure is frozen at every temperature. Anharmonicity, the long free paths of sound waves, any electrons' heat and a film's interfaces are left out.", "known_error": "It usually reads low, and it failed its check on films. For about 55 bulk oxide glasses at room temperature, it gave a median 0.8 of the measured value, and 0.65 to 1.1 for eight in ten. About a quarter of those were measured as diffusivities, which we multiplied by our own heat capacities. For 19 oxide and nitride films the median was 0.8 too, but that range was 0.5 to 1.6, and it predicted the changes between one laboratory's films no better than assuming none. In–Zn and In–Ga–Zn oxides read 0.45 to 0.75, and no oxide of Hf or Zr could be checked. Other temperatures are nearly unchecked, and the cold values can be much lower still, as Si₃N₄'s was at 100 K.", "numerical_tests": "In tests on three to fourteen oxide cells each, other k-points, a higher cutoff or HSE06 moved the value at 300 K by under 2%. Twice the atoms moved Al₂O₃'s by 2%, and SiO₂'s by −1 ± 8%. VASP's force constants, with our own sum, agreed within 3% in two cells.", "cautions": ["Some of these results are doubtful; see the notes after them."], "at_300_k_w_per_m_k": 0.694, "its_standard_error_over_the_cells": 0.01, "by_cell_at_300_k_w_per_m_k": {"1": 0.712, "2": 0.679, "3": 0.723, "4": 0.685, "5": 0.654, "6": 0.712}, "thermal_diffusivity_at_300_k_mm2_per_s": 0.41, "by_temperature_w_per_m_k": {"100 K": 0.371, "150 K": 0.493, "200 K": 0.58, "250 K": 0.644, "300 K": 0.694, "400 K": 0.766, "500 K": 0.815, "600 K": 0.848}, "notes_on_the_results": {"cautions": ["In cells 2, 4 and 5, some interpolated modes away from Γ are imaginary, and are left out."]}}, "minimum_thermal_conductivity": {"method": "Cahill and Pohl's formula, for comparison, with the speeds of sound from Voigt's averages of VASP's r²SCAN+rVV10 elastic constants. For those a learned potential proposed how the ions follow a strain.", "known_error": "For about 75 oxides and nitrides, the value at 300 K was a median 1.0 times the measured one, and 0.7 to 1.6 for eight in ten. Such cells' Young's moduli average about a fifth under the measured ones, so the speeds are probably a tenth low.", "longitudinal_and_transverse_speeds_km_per_s": [4.59, 2.71], "at_300_k_w_per_m_k": 0.87, "at_high_temperature_w_per_m_k": 0.96}, "thermodynamics": {"method": "Our harmonic sums over the same r²SCAN+rVV10 modes of our DFT code, at constant volume.", "known_error": "They weren't checked against measurements. They leave out anharmonicity, expansion, the glass transition and the configurational entropy.", "heat_capacity_j_per_g_k": {"100 K": 0.278, "150 K": 0.415, "200 K": 0.534, "250 K": 0.635, "300 K": 0.722, "400 K": 0.859, "500 K": 0.957, "600 K": 1.03}, "vibrational_entropy_at_300_k_j_per_k_and_mole_of_atoms": 14.7, "zero_point_energy_mev_per_atom": 111.0}, "vibrations": {"method": "Our sums over the same harmonic r²SCAN+rVV10 modes and Allen–Feldman diffusivities of our DFT code, with the cells pooled. A participation ratio is 1 where all atoms share a mode's energy equally.", "known_error": "They weren't checked against measurements. In four cells of various glasses, VASP's wavenumbers agreed within about 5 cm⁻¹ (root mean square). So small a cell describes the lowest band poorly, and overstates a localised mode's participation ratio.", "columns": ["per cent of the modes", "their mean diffusivity in mm²/s", "per cent of the conductivity at 300 K", "their mean participation ratio at Γ", "per cent of the infrared intensity at Γ, by the Born charges of every cell"], "by_wavenumber_per_cm": {"0 to 100": [8.1, 0.718, 24.4, 0.4, 0.1], "100 to 200": [11.5, 0.56, 26.4, 0.42, 0.3], "200 to 300": [10.3, 0.452, 17.7, 0.4, 1.0], "300 to 400": [10.4, 0.353, 12.4, 0.41, 2.7], "400 to 500": [9.6, 0.271, 7.7, 0.4, 6.2], "500 to 600": [6.5, 0.206, 3.3, 0.31, 3.7], "600 to 700": [8.1, 0.191, 3.1, 0.24, 4.4], "700 to 800": [5.5, 0.237, 2.1, 0.27, 3.4], "800 to 900": [4.3, 0.117, 0.6, 0.18, 3.6], "900 to 1000": [5.0, 0.125, 0.6, 0.16, 10.5], "1000 to 1100": [5.5, 0.169, 0.7, 0.15, 18.2], "1100 to 1200": [5.3, 0.173, 0.5, 0.14, 10.8], "1200 to 1300": [2.1, 0.094, 0.1, 0.08, 6.7], "1300 to 1400": [4.0, 0.219, 0.2, 0.12, 16.5], "1400 to 1500": [3.0, 0.304, 0.2, 0.11, 9.8], "1500 to 1600": [0.6, 0.191, 0.0, 0.06, 1.4], "1600 to 1700": [0.1, 0.022, 0.0, 0.03, 0.2], "2000 to 2100": [0.1, 0.011, 0.0, 0.02, 0.4]}}, "dielectric_response": {"method": "Perturbation theory in r²SCAN+rVV10 by our DFT code, on a shifted 2×2×2 mesh, with the ions' part from the harmonic modes at Γ. One soft mode can dominate that part in a cell, so these are medians over every cell.", "known_error": "These weren't themselves checked against measurements. In 356 oxide cells both constants were a median 2% above those of a method in VASP, whose static constant erred by about 25% against measured oxides. That one was 1.6 to 1.8 times too high for five of nine films with much La or Zr, and only 0.4 to 0.6 of the four highest measured constants, those of Nb₂O₅, SrTa₂O₆, LaLuO₃ and a bismuth borate.", "electronic_dielectric_constant": 2.32, "static_dielectric_constant": 4.39, "mean_born_charges_e": {"B": 2.26, "O": -1.65, "Si": 3.32, "Zr": 4.16}}, "notes_on_the_results": {"caution": ["In these cells, as last relaxed in r²SCAN+rVV10 by our DFT code, boron has only two neighbours within 2 Å at 2 of 88 sites. The learned potential's fast quench often leaves such atoms, which a real glass needn't have. In r²SCAN+rVV10, cells with them typically have a harmonic mode at 1,800 to 2,100 cm⁻¹, which cells without them lack."]}, "run_times": ["r²SCAN+rVV10 relaxation, perturbation theory with a field and Allen–Feldman sums in our DFT code, 6 runs (98 to 103 atoms): 362 to 489 s each on 16 vCPUs (AMD EPYC)."]}